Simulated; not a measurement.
{"series": "Loss of Cl from TiClₙF₄₋ₙ as a radical, in the gas", "what_changes": "the number of Cl ligands, n", "about": "These values are gathered from the members' own records, and the series may have further members that aren't given here. A pair of members is compared in the methods that have both. The methods disagree on it if two put it in opposite orders, each by more than any stated margin, and it's otherwise too close to tell if one is within that margin. Signs are counted likewise. A percentage is null where the mean size is within the margin. Agreement between methods doesn't show that they're right.", "quantities": [{"quantity": "the reaction's enthalpy at 298 K, in kJ/mol", "methods_and_checks": ["Single points, in Gaussian bases, on PBE0-D3(BJ) structures, with shared vibrational and spin–orbit terms. CCSD(T) is in a triple-zeta basis, with MP2's correction to quadruple zeta. A member may never have been made. The check that follows covers only the members that are marked as within it. On 30 measured transition metals' bond enthalpies (nearly all to F, Cl or methyl, and none of them to Zr or Hf), ωB97M-V is off by a mean of 18 kJ/mol (4.8%), and passes the marks that were set beforehand."], "members": [{"member": "TiF3Cl", "note": "It's within the check.", "ωB97M-V": 380.6, "PBE0-D3(BJ)": 391.6, "r²SCAN-D4": 427.0, "ωB97M(2)": 392.9, "CCSD(T)": 387.9}, {"member": "TiF2Cl2", "note": "It's within the check.", "ωB97M-V": 367.4, "PBE0-D3(BJ)": 380.9, "r²SCAN-D4": 417.3, "ωB97M(2)": 383.6, "CCSD(T)": 379.4}, {"member": "TiFCl3", "note": "It's within the check.", "ωB97M-V": 357.7, "PBE0-D3(BJ)": 373.4, "r²SCAN-D4": 409.8, "ωB97M(2)": 378.5, "CCSD(T)": 374.9}, {"member": "TiCl4", "note": "It's within the check. ωB97M-V is 6% from this reaction's measured enthalpy, which is 376 kJ/mol by the data of Hildenbrand, J. Phys. Chem. A 113, 1472 (2009), abstract; McBride, Zehe and Gordon, NASA/TP-2002-211556, Table B1. Either may be at fault.", "ωB97M-V": 351.7, "PBE0-D3(BJ)": 369.1, "r²SCAN-D4": 404.5, "ωB97M(2)": 377.9, "CCSD(T)": 374.2}], "agreement": {"margin": 4.0, "all methods": {"on_each_member's_sign": {"agree": 4, "disagree": 0}, "on_each_pair's_order": {"agree": 5, "disagree": 0, "too_close_to_tell": 1}}, "PBE0-D3(BJ) against ωB97M-V": {"on_each_member's_sign": {"agree": 4, "disagree": 0}, "on_each_pair's_order": {"agree": 6, "disagree": 0}, "mean_difference": 14.4, "mean_absolute_difference_as_percent_of_the_mean_size": 4.0, "mean_absolute_difference_in_changes_between_members_as_percent_of_their_mean_size": 22.2}, "r²SCAN-D4 against ωB97M-V": {"on_each_member's_sign": {"agree": 4, "disagree": 0}, "on_each_pair's_order": {"agree": 6, "disagree": 0}, "mean_difference": 50.3, "mean_absolute_difference_as_percent_of_the_mean_size": 13.8, "mean_absolute_difference_in_changes_between_members_as_percent_of_their_mean_size": 22.2}, "ωB97M(2) against ωB97M-V": {"on_each_member's_sign": {"agree": 4, "disagree": 0}, "on_each_pair's_order": {"agree": 5, "disagree": 0, "too_close_to_tell": 1}, "mean_difference": 18.9, "mean_absolute_difference_as_percent_of_the_mean_size": 5.2, "mean_absolute_difference_in_changes_between_members_as_percent_of_their_mean_size": 48.0}, "CCSD(T) against ωB97M-V": {"on_each_member's_sign": {"agree": 4, "disagree": 0}, "on_each_pair's_order": {"agree": 5, "disagree": 0, "too_close_to_tell": 1}, "mean_difference": 14.7, "mean_absolute_difference_as_percent_of_the_mean_size": 4.0, "mean_absolute_difference_in_changes_between_members_as_percent_of_their_mean_size": 52.7}}}, {"quantity": "the length of the bond that breaks, in Å", "methods_and_checks": ["Relaxed in PBE0-D3(BJ), in the DFT code. On 33 measured gas-phase bond lengths, PBE0-D3(BJ) is off by a mean of 0.009 Å (0.5%), and passes the marks that were set beforehand."], "members": [{"member": "TiF3Cl", "PBE0-D3(BJ)": 2.178}, {"member": "TiF2Cl2", "PBE0-D3(BJ)": 2.172}, {"member": "TiFCl3", "PBE0-D3(BJ)": 2.167}, {"member": "TiCl4", "PBE0-D3(BJ)": 2.163}]}]}